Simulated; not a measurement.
{"subject": "A step of wet etching: the Al–N bond of Al(OH)₂(H₂O)–NHAl(OH)₂(H₂O), attacked in water by F⁻, with 3 further water molecules", "context": "The cluster is a free molecule that stands for one site of AlN, with no lattice to hold it. A metal starts with at most four neighbours here, fewer than it has in many solids, and so may react far more easily than its film. Its levels include its uptake of water, which is taken to be fast, so they aren't like for like with a nonmetal's. It can take up only the case's own few waters, which it shares with any second metal, so it may still have too few. The etchant is met in ammonium fluoride and buffered HF. Clusters and etchants are crossed systematically, so this needn't be a workable etch, and one step's rate isn't a film's etch rate.", "cluster_smiles": "[OH][Al]([OH])(<-[OH2])[NH:2][Al:1]([OH])([OH])<-[OH2]", "etchant_smiles": "[F-:3]", "numbered_atoms": "1 is the centre, 2 leaves it, and 3 or an atom like it attacks. Protons on N, O, S and halogens are free to move, so the names are of the starting forms.", "total_charge": -1, "method": {"search": "A learned potential (OrbMol-v2), with a correction for the solvent that we fitted to DFT, searched at random for the complexes, intermediates and saddles, with protons passing directly or by way of the other molecules. It kept only paths on which the named etchant breaks the named bond, though a water may bind the centre too, and which leave the cluster's other bonds whole. So an attack by another of the molecules, on another bond or on a capping group may be faster. It also left out structures with a further bridge to a metal, which can be much lower. Most of that search ran on a quicker network that we taught to copy the potential, which then refined the lowest. A second search tried more of the waters on each metal, and other ways of sharing them and their protons, at the minima and saddles of the likelier paths, and a third did so again at those that then seemed to decide the barrier. DFT converged those that seemed clearly lower, and ωB97M-V chose among them. B3LYP-D4 binds each of a metal's ligands about 10 kJ/mol more weakly than ωB97M-V. That, and its liking for H₃O⁺, were then allowed for in choosing those forms, the paths and the side wells. All structures are closed shells, so no path by way of radicals, or of the solid's own electrons and holes, was searched.", "structures_and_vibrations": "B3LYP-D4 in PySCF, in a C-PCM continuum of water with SMD's radii (but at least 2 Å for metals), then converged the lowest candidates, followed each saddle downhill to both its ends by relaxations in short steps, and gave the vibrations, by differences of its forces. Its basis is def2-SVP on H to F, and def2-TZVP on heavier atoms without the main groups' f functions, with diffuse functions on N, chalcogens and halogens. Every structure, vibration and energy here is from DFT or beyond. ", "energies": "Final energies are single points by PySCF, in the def2-TZVPD basis with density fitting, in SMD's continuum of water at 25 °C, with SMD18's radii for Br and I and at least 2 Å for each metal. Elements past Kr have def2's scalar-relativistic core potentials, and there is no other relativity, no spin–orbit coupling and no counterpoise correction. The second continuum is C-PCM, with 1.2 times the van der Waals radii (1.32 Å for H, and at least 2.4 Å for metals) and no surface tensions. The values in a vacuum are on the same structures. There most ions with two or more negative charges don't bind their last electrons, which only the basis holds in. CCSD(T) is a composite estimate of its basis limit in a vacuum, with ωB97M-V's solvation energy added: Hartree–Fock in quadruple zeta, MP2's correlation extrapolated from triple and quadruple zeta (both by PySCF), and Psi4's DLPNO-CCSD(T) less its local MP2 in triple zeta, with its normal cut-offs, but for a tight one on pairs and looser ones on triples. The bases are jun-cc-pV(n+d)Z for H, B to F and Al to Cl, cc-pwCVnZ for the d block, and aug-cc-pwCVnZ less its highest diffuse shell for the heavier p block, with core potentials from Cu on. The d block's outer cores and the heavier p block's d shells are correlated, and other cores are frozen. On 14 small reactions of ours, the local approximation was 0.014 eV (0.6% of their mean size) from canonical CCSD(T) on average, and at most 0.04 eV (3%), and bound every complex a little too weakly.", "charges_and_bond_orders": "Charges, Wiberg's bond orders (both in intrinsic atomic orbitals) and frontier levels are ωB97M-V's in SMD. Atoms are numbered by their lines in that point's own structure, and angles are in degrees.", "free_energies": "A free energy adds to each method's energy the zero-point and thermal terms of a rigid rotor and harmonic oscillator, with Grimme's free-rotor entropy for soft modes, at 1 mol/L. Each state is the lowest arrangement that was found for it, with no symmetry number or entropy of conformers, so values are for one bond. Changes of conformer and of hydrogen bonds, the moves of protons away from an intermediate's centre or within the reactants' and products' complexes, and a metal's uptake of water are all taken to be fast.", "barriers_and_rates": "The barrier is the largest rise in free energy along the path, from the separate reactants, their complex, or any intermediate that is reached before that rise's top. B3LYP-D4, with estimated thermal terms, judges which minima off the path are so reached. But where such a minimum seemed deep enough to raise the barrier, and its way in lay within about 30 kJ/mol of that top, ωB97M-V at 25 °C settles it for all methods. Every method's barrier is along the path that is lowest by ωB97M-V, which needn't be its own lowest. Rates are Eyring's, with no tunnelling or recrossing. The continuum is that of pure water at 25 °C at every temperature, which is a rough stand-in for a hot or concentrated bath, and its own entropy is counted in the energy. Bringing molecules together costs a gas's entropy here, so a barrier from the separate reactants probably grows too fast with temperature, by roughly 15 kJ/mol in 100 K, and these rates give no reliable activation energy."}, "known_errors": "These calculations missed their check against measurements, in every method. On 31 measured rates of molecules in water, ωB97M-V's barriers are 13 kJ/mol (17%) off on average, which is over a hundredfold in rate. It orders 49 of 53 clearly different pairs of molecules' rates rightly, but its differences are about as far off as the measured ones are large. Against 19 etch rates of Si, Ge and their compounds, each taken as one site's barrier, it's 27 kJ/mol (30%) off, and orders only 16 of 21 clear pairs rightly, so it doesn't predict selectivities. Its 22 activation energies are 30 kJ/mol (51%) too low on average. No molecule tested an oxidation, fluoride's attack on Si, or any bond of Si or Ge but Si–O, and nothing tested HfO₂, ZrO₂, a low-k film or any III–V compound but AlN. For metals, ωB97M-V's barriers are 15 kJ/mol (29%) too low on average for eight exchanges on dissolved Al and Ga. Against nine etch rates of metals' oxides they are 44 (54%) too low, and order only 8 of 14 clear pairs rightly. In our own tests, three new searches in place of the one, with an earlier and less thorough way of following them up, moved 102 barriers by 4 kJ/mol (6%) on average, 13 of them by over 10, and by at most 26. Converging and vibrating the structures again in a triple-zeta basis on every atom moved 21 smaller cases' barriers by 1.2 kJ/mol (1.4%) on average, and by at most 4. The forces leave out the grid's response. Adding it, on a finer grid, moved 34 structures' free energies by 0.3 kJ/mol on average (0.4% of a typical barrier), and by at most 3.", "separate_reactants": {"about": "The zero of every level is the cluster alone at 1 mol/L, and the etchant together with its waters at 1 mol/L, each in the continuum. The cluster's form has NH₂(Al)(Al) and OH(Al) in place of the named form's NH(Al)(Al) and OH₂(Al), since none was found that is clearly lower by ωB97M-V. Its metal has taken up no more water there, so the other levels include any that it then binds.", "cluster": {"centre": "Al6", "centre's_charge": 1.55, "centre's_neighbours": [{"atoms": "Al6–N5", "group": "NH₂(Al), which leaves", "length_ang": 1.929, "bond_order": 0.43, "charge": -1.07, "hydrogen_bonds_accepted": 0}, {"atoms": "Al6–O7", "group": "OH", "length_ang": 1.746, "bond_order": 0.65, "charge": -0.99, "hydrogen_bonds_accepted": 0, "angle_from_the_leaving_atom": 110}, {"atoms": "Al6–O8", "group": "OH", "length_ang": 1.745, "bond_order": 0.66, "charge": -0.99, "hydrogen_bonds_accepted": 0, "angle_from_the_leaving_atom": 112}, {"atoms": "Al6–O9", "group": "OH", "length_ang": 1.787, "bond_order": 0.53, "charge": -0.9, "hydrogen_bonds_accepted": 1, "angle_from_the_leaving_atom": 99}], "highest_filled_eV": -10.821, "lowest_empty_eV": 0.446}, "etchant_with_its_waters": {"molecules": "F⁻ + 3 H₂O", "highest_filled_eV": -11.043, "imaginary_modes_counted_as_real_per_cm": ["44i"]}}, "mechanism": "binding first: the metal takes a new group, beside its waters or in place of one, and the bond breaks afterwards", "lowest_path_found": [{"point": "the reactants' complex", "molecules": "Al₂H₉NO₆ + F⁻ + 3 H₂O", "free_energy_at_25_C_kJ_per_mol": {"ωB97M-V": -0.5, "PBE0-D3(BJ)": -6.9, "r²SCAN-D4": -12.1, "LC-ωPBE-D3(BJ)": 3.6, "CCSD(T)": 4.1, "ωB97M-V in C-PCM": -16.2}, "energy_without_thermal_terms_by_ωB97M-V_kJ_per_mol": -79.3, "centre": "Al6", "centre's_charge": 1.55, "centre's_neighbours": [{"atoms": "Al6–N5", "group": "NH₂(Al), which leaves", "length_ang": 1.904, "bond_order": 0.47, "charge": -1.06, "hydrogen_bonds_accepted": 0}, {"atoms": "Al6–O7", "group": "OH", "length_ang": 1.752, "bond_order": 0.62, "charge": -0.95, "hydrogen_bonds_accepted": 1, "angle_from_the_leaving_atom": 105}, {"atoms": "Al6–O8", "group": "OH₂", "length_ang": 1.801, "bond_order": 0.48, "charge": -0.83, "hydrogen_bonds_accepted": 0, "angle_from_the_leaving_atom": 109}, {"atoms": "Al6–O9", "group": "OH", "length_ang": 1.746, "bond_order": 0.66, "charge": -0.98, "hydrogen_bonds_accepted": 0, "angle_from_the_leaving_atom": 106}]}, {"point": "saddle 1", "what": "Between the two ends of its descents, Al6–F10 forms, H16 moves from O12 to O4 and H26 moves from F10 to O12.", "unstable_mode_per_cm": "202i", "that_mode_mostly_changes": ["F10–H26", "O12–H26", "Al6–F10", "O4–H16"], "free_energy_at_25_C_kJ_per_mol": {"ωB97M-V": 28.1, "PBE0-D3(BJ)": 25.2, "r²SCAN-D4": 12.6, "LC-ωPBE-D3(BJ)": 35.3, "CCSD(T)": 37.0, "ωB97M-V in C-PCM": 17.7}, "energy_without_thermal_terms_by_ωB97M-V_kJ_per_mol": -57.4, "centre": "Al6", "centre's_charge": 1.47, "centre's_neighbours": [{"atoms": "Al6–N5", "group": "NH₂(Al), which leaves", "length_ang": 1.938, "bond_order": 0.43, "charge": -1.05, "hydrogen_bonds_accepted": 0}, {"atoms": "Al6–O7", "group": "OH", "length_ang": 1.771, "bond_order": 0.63, "charge": -0.99, "hydrogen_bonds_accepted": 0, "angle_from_the_leaving_atom": 112}, {"atoms": "Al6–O8", "group": "OH", "length_ang": 1.78, "bond_order": 0.57, "charge": -0.94, "hydrogen_bonds_accepted": 1, "angle_from_the_leaving_atom": 121}, {"atoms": "Al6–O9", "group": "OH", "length_ang": 1.808, "bond_order": 0.53, "charge": -0.96, "hydrogen_bonds_accepted": 1, "angle_from_the_leaving_atom": 100}, {"atoms": "Al6–F10", "group": "F", "length_ang": 2.315, "bond_order": 0.19, "charge": -0.59, "hydrogen_bonds_accepted": 1, "angle_from_the_leaving_atom": 80}], "other_changing_bonds": [{"atoms": "O4–H16", "length_ang": 1.466, "bond_order": 0.22}, {"atoms": "F10–H26", "length_ang": 1.163, "bond_order": 0.39}, {"atoms": "O12–H16", "length_ang": 1.052, "bond_order": 0.61}, {"atoms": "O12–H26", "length_ang": 1.187, "bond_order": 0.44}]}, {"point": "intermediate 1", "what": "an intermediate with the bond whole, and a new group other than water on the metal", "molecules": "Al₂H₇NO₅F⁻ + 4 H₂O", "free_energy_at_25_C_kJ_per_mol": {"ωB97M-V": -34.3, "PBE0-D3(BJ)": -36.1, "r²SCAN-D4": -38.9, "LC-ωPBE-D3(BJ)": -25.6, "CCSD(T)": -36.4, "ωB97M-V in C-PCM": -46.5}, "energy_without_thermal_terms_by_ωB97M-V_kJ_per_mol": -123.4, "centre": "Al6", "centre's_charge": 1.57, "centre's_neighbours": [{"atoms": "Al6–N5", "group": "NH₂(Al), which leaves", "length_ang": 1.905, "bond_order": 0.46, "charge": -1.06, "hydrogen_bonds_accepted": 0}, {"atoms": "Al6–O7", "group": "OH", "length_ang": 1.753, "bond_order": 0.6, "charge": -0.94, "hydrogen_bonds_accepted": 1, "angle_from_the_leaving_atom": 113}, {"atoms": "Al6–O8", "group": "OH", "length_ang": 1.761, "bond_order": 0.58, "charge": -0.92, "hydrogen_bonds_accepted": 2, "angle_from_the_leaving_atom": 104}, {"atoms": "Al6–F10", "group": "F", "length_ang": 1.712, "bond_order": 0.56, "charge": -0.66, "hydrogen_bonds_accepted": 0, "angle_from_the_leaving_atom": 107}]}, {"point": "saddle 2", "what": "Between the two ends of its descents, Al6–N5 breaks.", "unstable_mode_per_cm": "116i", "that_mode_mostly_changes": ["N5–Al6"], "free_energy_at_25_C_kJ_per_mol": {"ωB97M-V": 17.2, "PBE0-D3(BJ)": 19.0, "r²SCAN-D4": 10.4, "LC-ωPBE-D3(BJ)": 30.5, "CCSD(T)": 18.7, "ωB97M-V in C-PCM": -5.0}, "energy_without_thermal_terms_by_ωB97M-V_kJ_per_mol": -68.3, "centre": "Al6", "centre's_charge": 1.51, "centre's_neighbours": [{"atoms": "Al6–N5", "group": "NH₂(Al), which leaves", "length_ang": 2.864, "bond_order": 0.13, "charge": -1.07, "hydrogen_bonds_accepted": 0}, {"atoms": "Al6–O7", "group": "OH", "length_ang": 1.758, "bond_order": 0.63, "charge": -1.0, "hydrogen_bonds_accepted": 0, "angle_from_the_leaving_atom": 78}, {"atoms": "Al6–O8", "group": "OH", "length_ang": 1.779, "bond_order": 0.56, "charge": -0.94, "hydrogen_bonds_accepted": 1, "angle_from_the_leaving_atom": 77}, {"atoms": "Al6–O9", "group": "OH", "length_ang": 1.795, "bond_order": 0.5, "charge": -0.89, "hydrogen_bonds_accepted": 2, "angle_from_the_leaving_atom": 82}, {"atoms": "Al6–F10", "group": "F", "length_ang": 1.745, "bond_order": 0.51, "charge": -0.69, "hydrogen_bonds_accepted": 0, "angle_from_the_leaving_atom": 177}]}, {"point": "the products' complex", "molecules": "AlH₆NO₃ + AlH₃O₃F⁻ + 3 H₂O", "free_energy_at_25_C_kJ_per_mol": {"ωB97M-V": -68.0, "PBE0-D3(BJ)": -67.6, "r²SCAN-D4": -74.2, "LC-ωPBE-D3(BJ)": -57.8, "CCSD(T)": -71.2, "ωB97M-V in C-PCM": -84.2}, "energy_without_thermal_terms_by_ωB97M-V_kJ_per_mol": -157.2, "centre": "Al6", "centre's_charge": 1.55, "centre's_neighbours": [{"atoms": "Al6–N5", "group": "NH₃(Al), which leaves", "length_ang": 3.88, "bond_order": 0, "charge": -0.83, "hydrogen_bonds_accepted": 0}, {"atoms": "Al6–O7", "group": "OH", "length_ang": 1.753, "bond_order": 0.6, "charge": -0.97, "hydrogen_bonds_accepted": 1}, {"atoms": "Al6–O8", "group": "OH", "length_ang": 1.767, "bond_order": 0.59, "charge": -0.96, "hydrogen_bonds_accepted": 1}, {"atoms": "Al6–O9", "group": "OH", "length_ang": 1.77, "bond_order": 0.55, "charge": -0.93, "hydrogen_bonds_accepted": 2}, {"atoms": "Al6–F10", "group": "F", "length_ang": 1.719, "bond_order": 0.54, "charge": -0.67, "hydrogen_bonds_accepted": 0}]}], "barrier": {"at_25_C_kJ_per_mol": {"ωB97M-V": 51.5, "PBE0-D3(BJ)": 55.1, "r²SCAN-D4": 49.3, "LC-ωPBE-D3(BJ)": 56.1, "CCSD(T)": 55.0, "ωB97M-V in C-PCM": 41.5}, "range_over_the_methods_kJ_per_mol": 14.6, "that_range_as_percent_of_ωB97M-V's_barrier": 28, "by_ωB97M-V_it_runs": "from intermediate 1 to saddle 2", "its_parts_by_ωB97M-V_kJ_per_mol": {"energy_in_a_vacuum": 47.8, "the_continuum": 7.3, "zero_point_energy": -6.3, "thermal_enthalpy": -1.7, "minus_T_times_entropy": 4.4}, "the_same_rise_by_the_structures'_B3LYP-D4_kJ_per_mol": 56.2}, "rates": [{"celsius": 25, "barrier_by_ωB97M-V_kJ_per_mol": 51.5, "log10_of_the_rate_per_second_with_1_mol_per_L_of_etchant": {"ωB97M-V": 3.8, "PBE0-D3(BJ)": 3.1, "r²SCAN-D4": 4.2, "LC-ωPBE-D3(BJ)": 3.0, "CCSD(T)": 3.1, "ωB97M-V in C-PCM": 5.5}}, {"celsius": 80, "barrier_by_ωB97M-V_kJ_per_mol": 52.1, "log10_of_the_rate_per_second_with_1_mol_per_L_of_etchant": {"ωB97M-V": 5.2, "PBE0-D3(BJ)": 4.6, "r²SCAN-D4": 5.5, "LC-ωPBE-D3(BJ)": 4.5, "CCSD(T)": 4.6, "ωB97M-V in C-PCM": 6.6}}], "net_reaction": {"about": "That bond's reaction with the neutral reagent, between separate molecules in the continuum with no explicit water, each at 1 mol/L but for water, which is pure. The form of [OH][Al]([OH])(<-[OH2])[NH][Al]([OH])([OH])<-[OH2] that is used has NH₂(Al)(Al) and OH(Al) in place of the named form's NH(Al)(Al) and OH₂(Al), since none was found that is clearly lower by ωB97M-V. The form of [NH2][Al]([OH])([OH])<-[OH2] that is used has NH₃(Al) and OH(Al) in place of the named form's NH₂(Al) and OH₂(Al), since none was found that is clearly lower by ωB97M-V. Against eight measured equilibria, ωB97M-V's net reactions are 28 kJ/mol (109%) too favourable for the four in which HF replaces a borate's OH, and 6 (47%) off on average for the rest. Against the NBS tables (Wagman et al., J. Phys. Chem. Ref. Data 11, Suppl. 2, 1982), ωB97M-V in SMD hydrates a lone HF 14 kJ/mol (43%) too weakly, and a water 4 kJ/mol (16%) too strongly, which by itself makes the side with HF too high.", "smiles": "F + [OH][Al]([OH])(<-[OH2])[NH][Al]([OH])([OH])<-[OH2] >> [NH2][Al]([OH])([OH])<-[OH2] + [OH][Al]([OH])(<-[OH2])[F]", "free_energy_at_25_C_kJ_per_mol": {"ωB97M-V": -92.0, "PBE0-D3(BJ)": -82.6, "r²SCAN-D4": -89.3, "LC-ωPBE-D3(BJ)": -86.6, "CCSD(T)": -95.7, "ωB97M-V in C-PCM": -84.1}, "energy_without_thermal_terms_by_ωB97M-V_kJ_per_mol": -79.5}, "starts_in_the_search": 11028, "series": ["M(OH)₂(H₂O)–NHM(OH)₂(H₂O), in which what changes is the element M", "Al(OH)₂(H₂O)–NHAl(OH)₂(H₂O) with each etchant"], "structures_ang": {"the separate cluster": ["O 1.614 1.136 1.628", "Al 1.517 0.508 0.015", "O 2.827 0.975 -1.020", "O 1.413 -1.341 0.063", "N -0.236 0.937 -0.591", "Al -1.730 -0.054 0.120", "O -2.126 0.526 1.719", "O -3.175 0.139 -0.840", "O -1.031 -1.698 0.063", "H 2.448 1.080 2.113", "H 1.915 -1.864 -0.584", "H -0.255 0.839 -1.614", "H 0.401 -1.661 0.070", "H -0.409 1.936 -0.425", "H -1.412 0.585 2.367", "H -3.188 -0.247 -1.725", "H -1.440 -2.419 0.561", "H 2.867 0.623 -1.920"], "the reactants' complex": ["O -2.166 0.603 -1.366", "Al -1.537 -0.257 0.044", "O -0.842 -1.829 -0.309", "O -2.687 -0.433 1.371", "N -0.213 0.940 0.745", "Al 1.545 0.975 0.016", "O 2.457 -0.204 0.935", "O 1.480 0.444 -1.704", "O 2.055 2.644 0.095", "F 1.095 -1.817 -2.216", "O -0.430 1.754 -3.028", "O -1.024 -1.088 3.518", "O 0.861 -2.266 1.797", "H -2.887 0.188 -1.860", "H -0.194 -1.886 -1.045", "H 1.309 -0.667 -1.962", "H -3.391 -1.088 1.272", "H -0.133 0.738 1.749", "H 3.350 -0.441 0.651", "H -1.133 1.376 -2.425", "H 2.908 2.887 -0.289", "H 1.513 -1.563 1.558", "H -0.421 2.706 -2.848", "H 0.219 -2.220 1.044", "H -0.303 -1.510 2.997", "H -1.687 -0.852 2.827", "H 0.852 0.975 -2.270", "H -0.597 1.892 0.704"], "saddle 1": ["O 1.758 -2.249 -1.757", "Al 0.512 -1.068 -1.394", "O -0.251 -0.317 -2.797", "O -0.765 -1.830 -0.429", "N 1.422 0.263 -0.368", "Al 0.604 1.326 1.031", "O 1.805 2.227 1.971", "O -0.926 0.828 1.791", "O -0.122 2.640 0.023", "F 1.405 -0.454 2.275", "O -1.834 1.725 -1.872", "O 0.196 -2.415 1.818", "O -2.827 -0.011 0.082", "H 1.508 -3.026 -2.275", "H 0.332 0.008 -3.497", "H -0.266 -2.213 0.895", "H -1.568 -1.276 -0.284", "H 1.812 0.934 -1.040", "H 2.336 1.686 2.569", "H -0.843 0.143 2.467", "H 2.239 -0.192 0.051", "H 0.513 3.204 -0.438", "H -1.220 2.109 -1.188", "H -1.289 1.015 -2.291", "H -0.510 -2.530 2.475", "H 0.812 -1.437 2.082", "H -2.193 0.320 0.775", "H -2.639 0.591 -0.676"], "intermediate 1": ["O -1.372 -1.303 0.824", "Al -0.790 0.237 1.443", "O -2.106 1.369 1.146", "O -0.294 0.033 3.121", "N 0.751 0.849 0.468", "Al 1.839 -0.359 -0.524", "O 1.919 -1.951 0.205", "O 1.154 -0.310 -2.146", "O -0.023 2.174 -2.642", "F 3.436 0.255 -0.477", "O 1.857 -1.745 2.977", "O -2.514 1.373 -1.592", "O -1.476 -1.202 -1.901", "H -0.881 -2.093 1.086", "H -1.982 2.282 1.441", "H 0.011 0.816 3.599", "H -2.250 0.442 -1.783", "H 1.355 1.338 1.139", "H 1.199 -2.564 0.005", "H 1.618 -0.761 -2.865", "H 0.446 1.581 -0.187", "H 0.442 1.313 -2.543", "H 1.913 -1.844 1.998", "H 1.107 -1.119 3.102", "H -2.419 1.435 -0.609", "H -0.917 1.995 -2.274", "H -1.471 -1.318 -0.917", "H -0.552 -0.922 -2.093"], "saddle 2": ["O 1.819 1.044 2.132", "Al 1.408 0.681 0.462", "O 2.669 1.014 -0.724", "O 1.126 -1.157 0.366", "N -0.218 1.413 0.077", "Al -2.397 -0.435 0.283", "O -3.110 1.039 0.924", "O -1.960 -0.523 -1.439", "O -1.230 -1.286 1.349", "F -3.780 -1.496 0.377", "O 1.999 0.299 -3.231", "O -0.419 0.220 3.553", "O 0.400 -1.651 -2.089", "H 2.647 0.699 2.493", "H 3.565 0.697 -0.545", "H -0.432 2.291 0.553", "H 0.221 -1.330 0.818", "H -0.451 1.549 -0.906", "H -2.488 1.775 0.983", "H -2.641 -0.933 -1.989", "H 0.958 -1.443 -0.595", "H -1.527 -2.158 1.645", "H 2.270 0.625 -2.329", "H 1.526 1.041 -3.637", "H 0.417 0.560 3.158", "H -0.790 -0.324 2.822", "H -0.489 -1.235 -1.911", "H 0.905 -0.976 -2.600"], "the products' complex": ["O 0.483 -1.485 1.243", "Al -0.867 -1.984 0.228", "O -1.087 -3.713 0.115", "O -2.400 -1.184 0.510", "N -0.359 -1.259 -1.496", "Al 1.293 1.983 -0.149", "O 0.825 1.281 1.387", "O 2.836 1.396 -0.779", "O 0.052 1.594 -1.350", "F 1.378 3.680 0.107", "O -2.550 1.378 -0.467", "O 2.847 -1.341 -0.255", "O -1.623 2.307 2.058", "H 0.603 -1.914 2.102", "H -0.298 -4.271 0.129", "H 3.640 1.743 -0.368", "H -2.827 -1.273 1.373", "H 0.505 -1.681 -1.851", "H 0.707 0.305 1.392", "H -0.194 -0.230 -1.462", "H 0.179 1.914 -2.254", "H -0.715 1.947 1.892", "H -2.548 0.448 -0.134", "H -2.090 2.080 1.225", "H 2.888 -0.377 -0.461", "H 2.042 -1.427 0.304", "H -1.641 1.502 -0.831", "H -1.077 -1.419 -2.209"]}, "run_times": ["search by a learned potential (OrbMol-v2) plus a model of solvation (28 atoms): 763 s on 32 vCPUs (Intel Xeon).", "convergence of saddles, with the descents to their ends, by B3LYP-D4 in C-PCM water, in PySCF, 3 runs (28 atoms): 364 to 762 s each on 8 vCPUs (AMD EPYC).", "relaxation of the lowest candidates by B3LYP-D4 in C-PCM water, in PySCF, 4 runs (18 to 28 atoms): 235 to 480 s each on 8 vCPUs (AMD EPYC, Intel Xeon).", "search by a learned potential (OrbMol-v2) plus a model of solvation, 10 runs (10 to 28 atoms): 48 to 1,367 s each on 16 vCPUs (AMD EPYC, Intel Xeon).", "vibrations by B3LYP-D4 in C-PCM water, in PySCF, 5 runs (28 atoms): 548 to 816 s each on 32 vCPUs (AMD EPYC, Intel Xeon).", "def2-TZVPD single points in PySCF, in four functionals in SMD water, and in ωB97M-V also in C-PCM and a vacuum, 6 runs (28 atoms): 535 to 742 s each on 8 vCPUs (AMD EPYC, Intel Xeon).", "vibrations by B3LYP-D4 in C-PCM water, in PySCF (18 atoms): 231 s on 16 vCPUs (AMD EPYC).", "relaxation of the lowest candidates by B3LYP-D4 in C-PCM water, in PySCF, 4 runs (2 to 11 atoms): 12 to 149 s each on 4 vCPUs (AMD EPYC, Intel Xeon).", "vibrations by B3LYP-D4 in C-PCM water, in PySCF, 4 runs (2 to 11 atoms): 7 to 144 s each on 4 vCPUs (AMD EPYC, Intel Xeon).", "search by a learned potential (OrbMol-v2) plus a model of solvation, 2 runs (2 to 9 atoms): 11 to 191 s each on 4 vCPUs (AMD EPYC).", "def2-TZVPD single points in PySCF, in four functionals in SMD water, and in ωB97M-V also in C-PCM and a vacuum, 5 runs (2 to 18 atoms): 11 to 391 s each on 4 vCPUs (AMD EPYC, Intel Xeon)."]}